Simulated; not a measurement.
{"formula": "GeS2", "space_group": "I4_1/acd", "property": "vacancy", "of": {"defect": "S vacancy", "site": ["S", "32g", 0.0307, 0.0136, 0.8759], "charge": 0}, "method": {"name": "r²SCAN+rVV10 supercell, relaxed in a fixed cell", "program": "dft", "known_error": "In 25 pure metals the vacancy's energy was 0.3 eV from the measured one on average and up to 1.1 eV off, and five vacancies other than O's in compounds with a gap were 0.2 to 1.1 eV too low; no alloy or metallic compound was checked, and of magnetic compounds only two oxides, whose O vacancies were 0.3 and 0.9 eV too high."}, "notes": ["It is in a supercell of 96 atoms that repeats every 11.0 Å.", "In the compound the chemical potential of S is at most its element's, and wherever it is lower, the vacancy costs less by as much.", "Only the neutral defect was calculated, though in a crystal with a gap a charged one may cost less.", "An element's sites are numbered in the order in which the structure lists them.", "The remaining notes are on the crystal's structure and ground state.", "The gap in r²SCAN+rVV10 is typically 20 to 30% too narrow, by our tests."], "structure": {"origin_choice": 2, "cell": {"a": 11.046, "c": 18.837}, "sites": [["Ge", "32g", 0.0943, 0.1247, 0.3109], ["S", "16d", 0, 0.25, 0.0137], ["S", "16e", 0.2125, 0, 0.25], ["S", "32g", 0.0307, 0.0136, 0.8759]], "relaxed_in": "r²SCAN+rVV10", "starting_structure": "a calculated one from the Materials Project"}, "values": {"formation_energy_with_its_atom_put_in_its_element_eV": 1.37, "the_same_with_no_atom_moved_eV": 2.07, "element_as": "orthorhombic S₈ (space group Fddd)", "change_of_net_moment_muB": 0.0}, "ground_state": {"method": "r²SCAN+rVV10", "program": "dft", "energy_above_hull_meV_per_atom": 0, "magnetic_order": "none"}, "notes_on_the_results": {"notes": ["Of the sites that DFT relaxed, the cheapest is S3.", "Relaxing moves the nearest atoms: 2 Ge by 0.14 to 0.37 Å inwards. The only distance that shortens by 0.4 Å or more, to under 3.6 Å, is Ge–Ge, from 3.44 to 2.67 Å. One further S atom moves by 0.6 Å.", "The crystal's gap in r²SCAN+rVV10 is 2.55 eV, and the vacancy leaves 2.0 empty states in it, about 2.2 eV above the valence band. Its filled levels lie in the valence band or near it, so any electrons that it frees lie that low, which doesn't rule out a deep donor.", "A learned potential (PET-OMat) gave DFT its first guesses, and found no other low minimum by pushing the atoms around this vacancy. From the undistorted crystal, DFT reached the same energy. Also relaxed: S1, 0.13 eV higher (its largest move is S's 0.41 Å and its shortest new contact is Ge–Ge at 2.72 Å); S2, 0.37 eV higher (its largest move is S's 0.53 Å and its shortest new contact is Ge–Ge at 2.67 Å)."]}, "run_times": {"this_property": ["The learned potential PET-OMat, relaxations of a supercell with a vacancy (95 atoms, 3 defect positions): 82 s on 16 vCPUs (AMD EPYC).", "r²SCAN+rVV10 relaxation in a fixed cell, 7 runs (4 k-points): from 23 s (95 atoms, 6 steps) to 87 s (95 atoms, 10 steps) on 16 vCPUs, summing to 6.4 min.", "r²SCAN+rVV10 single point, 18 runs: from 8 s (48 atoms, 16 k-points) to 1.8 min (95 atoms, 4 k-points, spin-polarised) on 16 vCPUs, summing to 14 min.", "r²SCAN+rVV10 single point (48 atoms, 8 k-points): 31 s on 4 vCPUs (Intel Xeon).", "Together these used 5.7 vCPU-hours.", "Its runs, timed or not, include those on the perfect crystal, but not any shared ones behind its element's energy."]}}